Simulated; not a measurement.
{"formula": "Al2CTe", "space_group": "I-42d", "property": "second-order optical susceptibility", "method": {"name": "r²SCAN perturbation theory to third order, for the electrons at low frequency with the ions held", "program": "The DFT code, with our own scripts for the figures over directions", "known_error": "In our tests on CdTe, ZnGeP₂, GaAs and ZnO, whose gaps in r²SCAN are under 1.5 eV, the largest entries were 1.2, 1.2, 1.35 and 3.2 times those measured with infrared light (ZnO's by Zu et al., arXiv:2304.14532), and a smaller entry was far rougher."}, "notes": ["The response has local fields but no excitons, and keeps r²SCAN's own gap, which is about 1.1 eV on its k-mesh, though a mesh can miss the band edges.", "d is half of χ⁽²⁾, in Voigt's notation with x, y and z along a, b and c. Symmetry, and Kleinman's at low frequency, gives the entries that aren't listed, and all change sign in the inverted crystal.", "A powder's d is Kurtz and Perry's root mean square over orientations, which ignores phase matching. The largest d is a size, without its sign.", "The values leave out spin–orbit coupling.", "The remaining notes are on the crystal's structure and ground state.", "With spin–orbit coupling a gap in r²SCAN is usually too narrow, so it needn't be nearer the real one than the gap without."], "caution": "The crystal's structure or ground state is in some doubt; see the notes after the results.", "values": {"powder_d_pm_per_V": 18.7, "largest_d_with_pump_and_harmonic_polarised_alike_pm_per_V": 25.5, "light_polarised_for_that_d": "at θ = 55° from z and φ = 45° from x", "d_pm_per_V": {"d14": -22.1}, "refractive_indices_for_light_polarised": {"across c": 2.939, "along c": 2.8}, "miller_ratio_pm_per_V": 0.047}, "structure": {"cell": {"a": 5.453, "c": 10.042}, "sites": [["Al", "8d", 0.1352, 0.25, 0.125], ["C", "4a", 0, 0, 0], ["Te", "4b", 0, 0, 0.5]], "relaxed_in": "r²SCAN", "starting_structure": "a calculated one from the Alexandria database"}, "ground_state": {"method": "r²SCAN", "program": "dft", "energy_above_hull_meV_per_atom": 103, "magnetic_order": "none"}, "notes_on_the_results": {"notes": ["Miller's ratio is the powder's d over the cube of the mean linear susceptibility. The run bounds its own numerical error at 0.01 pm/V in an entry of d.", "The remaining notes are on the crystal's structure and ground state.", "Without spin–orbit coupling, a narrow gap in r²SCAN of a compound of Sb, Te, Hg or Tl can be too wide as well as too narrow."]}, "run_times": {"this_property": ["r²SCAN DFPT Raman tensors and χ⁽²⁾ with their ground state (8 atoms, 5×5×5 k-mesh, 9×9×9 k-mesh for the density and further k-points of its own for the field's response): 2.5 min on 16 vCPUs (AMD EPYC)."]}}